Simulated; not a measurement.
{"what": "The passage of one Mo atom through monolayer 1T-SnS₂ with one S vacancy in the upper face.", "series": ["Metals through monolayer 1T-SnS₂ with one S vacancy in the upper face (the metal changes)", "Mo through openings in monolayer 1T-SnS₂ (the opening changes)", "Mo through sheets with one chalcogen vacancy in the upper face (the sheet changes)"], "method": "Plane-wave PAW DFT in our DFT code, with a smooth cutoff about 450 eV, Gaussian smearing of 0.01 eV, a dipole correction and a search for lower electronic states at each minimum and top. Structures, and every value that names no other method, are from r²SCAN+rVV10 on Γ alone, at its own lattice constant. The values of HSE06+rVV10, rev-vdW-DF2, RPBE are single points at those structures, and not their own minima or saddles. HSE06's rVV10 has our DFT code's own fitted damping. RPBE has no dispersion. Each value under energies includes the change that r²SCAN+rVV10 gave on a Γ-centred 3×3 k-mesh. The periodic cell is neutral, with one guest, and the sheet free-standing, with no substrate, metal film or field. Energies are static, with no zero-point or thermal terms, and with collinear spin and no spin–orbit coupling.", "search": "The learned potential PET-MAD-S 1.6 proposed the structures: it dropped the atom on up to ten spots of each face (or of one, where they're alike) and put it at 16 random places in the sheet, all within 2.7 Å of the defect's middle, and relaxed 14 ways through, of which 3 had their minima relaxed in DFT. The minima and tops given here were then relaxed in r²SCAN+rVV10, with every atom free and the cell fixed, the tops by a climbing elastic band. The atom was also dropped into the widest channel in r²SCAN+rVV10 itself. The path is the lowest over all those hops, which may be joined through copies by symmetry. Hops that looked far lower than the highest weren't climbed. No path was tried on which the atom stays behind in place of one of the sheet's, so a lower route may exist. The landings and the path were chosen on the coarser k-mesh. In choosing the deepest minimum, one more within 0.15 eV of the lowest was also compared on the finer one.", "lab_check": "The barriers are unchecked, as we found no measured one for a metal's passage through a known opening. Against related measurements, mostly on supported sheets or bulk crystals, r²SCAN+rVV10 missed two of our marks. Taking a top under the free atom's energy plus 0.3 eV as passable, it gave 4 of 5 reported outcomes (3 of them inferred with DFT's help), but not the only one that was blocked, Au at bilayer silica. For K on graphene it gave a binding 46% (0.46 eV) stronger, and a height just over 7% lower, than those on graphite, against marks of 25% and 7%. It met our marks on 6 bond lengths in graphene's holes (1.2% off on average; 4 are EXAFS fits of N-doped carbon powders) and on adatoms' sites and magnetism (5 of 6 right, but not Co's site).", "known_errors": "The search can miss a lower path or minimum. A second one, with other random starts and twice the effort, moved 5 of 58 random cases' barriers by over 0.1 eV: one down by 0.4 eV (53%), and four up by 8 to 14%. Another learned potential led DFT to a barrier over 0.1 eV lower in 2 of 27 (by 4 to 5%), and to such a deeper minimum in 1 of 28 (by 7% of its binding). Cells about twice as large moved 10 barriers by 0.05 eV on average (1.5% of their mean, but 45% of the smallest), and their binding energies by up to 7%, though the cases that depend most on the k-mesh weren't among them. In 4 cases VASP, on the same structures, differed by up to 0.02 eV in the barrier (at most 8%) and up to 0.13 eV in the binding energy (29% of that one).", "definitions": "A minimum counts if the guest has pulled none of the sheet's atoms from its place and lies within 3.5 Å of the defect's axis, or else only where no other was found. A landing is the lowest such one that an atom dropped from that side relaxed into, which can lie within the sheet, or at which the proposed paths stopped at over 2.0 Å from the middle on that side, if the way from there has the same top. A barrier is the path's top over that landing, so it leaves out the energy to get away again afterwards. The binding energy is the free atom's and the empty sheet's, less that of the deepest minimum that counts, which needn't lie on the path. A height is over the sheet's middle plane, as that lies about the atom. The solid metal is bcc Mo. An atom is out of its place if it has lost over half of its bonds or, except at a landing, if the guest has taken its site. Such exchanges weren't searched for, and can lie much deeper.", "doubts": ["Some of these results are doubtful; see the notes after them."], "empty_sheet": {"cell": "Sn16S31", "unstrained_lattice_constant_A": 3.655, "faces_are_alike": false, "widest_straight_channel_radius_to_the_nuclei_A": 1.97, "cell_moment_muB": {"r²SCAN+rVV10": 0.0, "HSE06+rVV10": 0.0, "rev-vdW-DF2": 0.0, "RPBE": 0.0}, "highest_filled_and_lowest_empty_level_from_the_upper_vacuum_eV": {"r²SCAN+rVV10": [-6.21, -5.1], "HSE06+rVV10": [-6.47, -4.92]}, "about": "This is the lowest form that was found from starts near the plain cut. One whose atoms have hopped to other sites could be lower.", "largest_move_as_the_opening_relaxed_A": 0.54}, "free_atom_moment_muB": {"r²SCAN+rVV10": 6.0, "HSE06+rVV10": 6.0, "rev-vdW-DF2": 6.0, "RPBE": 6.0}, "outcome": "A trap lies on the path, out of which the atom has to climb about 1.9 eV in r²SCAN+rVV10, more than the barrier from above. On the way from below the atom meets a trap, out of which it has to climb about 2.5 eV in r²SCAN+rVV10, more than the barrier from that side.", "energies": {"barrier_from_above_eV": {"r²SCAN+rVV10": 0.7, "HSE06+rVV10": 0.6, "rev-vdW-DF2": 1.09, "RPBE": 1.14}, "barrier_from_below_eV": {"r²SCAN+rVV10": 1.19, "HSE06+rVV10": 0.86, "rev-vdW-DF2": 1.58, "RPBE": 1.52}, "binding_energy_eV": {"r²SCAN+rVV10": 5.8, "HSE06+rVV10": 5.51, "rev-vdW-DF2": 6.96, "RPBE": 5.78}, "top_over_the_free_atom_eV": {"r²SCAN+rVV10": -3.55, "HSE06+rVV10": -3.63, "rev-vdW-DF2": -4.02, "RPBE": -3.03}, "top_over_the_deepest_minimum_eV": {"r²SCAN+rVV10": 2.24, "HSE06+rVV10": 1.89, "rev-vdW-DF2": 2.95, "RPBE": 2.75}, "deepest_minimum_over_the_solid_metal_eV": {"r²SCAN+rVV10": 0.19}, "top_over_the_solid_metal_eV": {"r²SCAN+rVV10": 2.44}, "deepest_minimum_over_an_adatom_on_the_perfect_sheet_eV": {"r²SCAN+rVV10": -2.05, "HSE06+rVV10": -1.98, "rev-vdW-DF2": -2.22, "RPBE": -2.12}, "top_over_an_adatom_on_the_perfect_sheet_eV": {"r²SCAN+rVV10": 0.2, "HSE06+rVV10": -0.1, "rev-vdW-DF2": 0.72, "RPBE": 0.62}}, "landing_from_below": {"nearest_neighbours_A": {"S": [2.28, 2.28, 2.31], "Sn": [2.68]}, "guest_hirshfeld_moment_muB": 1.58, "guest_bader_charge_e": 1.12, "sheet_bonds_opened": ["S–Sn from 2.64 to 3.61 Å"], "largest_move_of_a_sheet_atom_A": 0.68, "cell_moment_muB": {"r²SCAN+rVV10": 2.0, "HSE06+rVV10": 2.0, "rev-vdW-DF2": 2.0, "RPBE": 2.0}, "highest_filled_and_lowest_empty_level_from_the_upper_vacuum_eV": {"r²SCAN+rVV10": [-5.85, -5.21], "HSE06+rVV10": [-6.01, -5.08]}}, "deepest_minimum": {"nearest_neighbours_A": {"S": [2.24, 2.27, 2.27], "Sn": [2.75, 2.75, 2.76]}, "guest_hirshfeld_moment_muB": 0.0, "guest_bader_charge_e": 1.1, "sheet_bonds_opened": ["S–Sn from 2.44 to 3.15 Å", "S–Sn from 2.55 to 3.16 Å", "S–Sn from 2.55 to 3.07 Å", "S–Sn from 2.44 to 3.16 Å"], "largest_move_of_a_sheet_atom_A": 0.66, "cell_moment_muB": {"r²SCAN+rVV10": 0.0, "HSE06+rVV10": 0.0, "rev-vdW-DF2": 0.0, "RPBE": 0.0}, "highest_filled_and_lowest_empty_level_from_the_upper_vacuum_eV": {"r²SCAN+rVV10": [-5.52, -5.09], "HSE06+rVV10": [-5.58, -4.9]}}, "top_of_the_path": {"nearest_neighbours_A": {"S": [2.44, 2.5], "Sn": [2.58, 2.67, 3.1]}, "guest_hirshfeld_moment_muB": 1.89, "guest_bader_charge_e": 0.79, "sheet_bonds_opened": ["S–Sn from 2.57 to 3.43 Å"], "largest_move_of_a_sheet_atom_A": 0.8, "cell_moment_muB": {"r²SCAN+rVV10": 2.0, "HSE06+rVV10": 2.0, "rev-vdW-DF2": 2.0, "RPBE": 2.0}, "highest_filled_and_lowest_empty_level_from_the_upper_vacuum_eV": {"r²SCAN+rVV10": [-6.08, -4.93], "HSE06+rVV10": [-6.38, -4.77]}, "energy_of_bending_the_sheet_alone_eV": 1.84}, "structures": {"about": "Cartesian positions in Å, from r²SCAN+rVV10, of the guest and of 24 of the sheet's atoms about its way.", "cell": [[14.62, 0.0, 0.0], [-7.31, 12.662, 0.0], [0.0, 0.0, 17.0]], "empty": ["Sn -1.66 0.96 0.51", "S -1.89 -1.12 -1.50", "Sn -3.61 4.19 0.14", "S -1.78 3.39 1.67", "S -3.45 1.99 -1.14", "Sn -0.08 -2.30 -0.35", "S 1.70 -3.05 1.30", "S 0.00 -4.39 -1.63", "Sn 1.95 1.22 -0.35", "S 3.49 0.05 1.30", "S 1.73 -1.00 -1.58", "Sn -0.02 4.22 0.03", "S 1.86 3.09 1.40", "S 0.03 2.20 -1.50", "S -1.86 5.27 -1.41", "Sn 3.62 -2.09 -0.10", "Sn 5.52 1.06 -0.05", "S 5.47 -1.04 -1.51", "Sn 3.67 4.26 -0.01", "S 3.81 2.20 -1.63", "S 1.82 5.29 -1.45", "S -3.83 -0.15 1.67", "Sn -3.67 -2.10 0.03", "S -1.75 -3.16 1.40"], "landing_from_below": ["Mo -1.82 1.05 -2.06", "Sn -1.35 0.78 0.56", "S -2.03 -1.21 -1.89", "Sn -3.62 4.22 -0.01", "S -1.73 3.13 1.45", "S -3.79 2.19 -1.69", "Sn -0.03 -2.10 0.05", "S 1.80 -3.17 1.54", "S 0.00 -4.18 -1.42", "Sn 1.80 1.08 0.05", "S 3.65 0.02 1.54", "S 1.86 -1.08 -1.44", "Sn 0.03 4.27 -0.03", "S 1.82 3.33 1.48", "S 0.03 2.36 -1.89", "S -1.82 5.31 -1.46", "Sn 3.62 -2.09 0.07", "Sn 5.48 1.06 0.05", "S 5.45 -1.04 -1.40", "Sn 3.66 4.24 -0.02", "S 3.62 2.09 -1.42", "S 1.84 5.31 -1.51", "S -3.58 -0.07 1.46", "Sn -3.68 -2.16 -0.03", "S -1.97 -3.23 1.48"], "deepest_minimum": ["Mo 0.00 0.00 -1.27", "Sn -1.96 1.14 0.28", "S -1.92 -1.04 -1.89", "Sn -3.67 4.25 0.04", "S -1.84 3.22 1.56", "S -3.62 2.09 -1.35", "Sn 0.00 -2.26 0.30", "S 1.90 -3.20 1.55", "S 0.00 -4.18 -1.35", "Sn 1.96 1.14 0.28", "S 3.70 -0.05 1.54", "S 1.92 -1.03 -1.89", "Sn 0.00 4.22 -0.15", "S 1.83 3.22 1.55", "S 0.01 2.12 -2.00", "S -1.93 5.30 -1.52", "Sn 3.66 -2.12 -0.10", "Sn 5.52 1.06 0.04", "S 5.52 -0.99 -1.49", "Sn 3.67 4.25 0.04", "S 3.62 2.09 -1.35", "S 1.93 5.30 -1.52", "S -3.70 -0.05 1.54", "Sn -3.67 -2.12 -0.09", "S -1.90 -3.20 1.55"], "top_of_the_path": ["Mo 0.43 1.15 0.87", "Sn -2.08 0.87 -0.01", "S -2.02 -1.11 -1.57", "Sn -3.65 4.23 0.18", "S -1.76 3.22 1.61", "S -3.70 2.14 -1.35", "Sn 0.00 -1.82 0.09", "S 1.93 -3.09 1.44", "S -0.01 -4.06 -1.32", "Sn 2.21 0.77 -0.96", "S 3.59 -0.01 1.19", "S 2.06 -1.37 -1.99", "Sn -0.05 4.30 0.08", "S 1.73 3.13 1.48", "S -0.04 2.16 -1.37", "S -1.87 5.27 -1.38", "Sn 3.70 -2.18 -0.15", "Sn 5.54 1.03 -0.05", "S 5.57 -1.07 -1.53", "Sn 3.64 4.23 0.01", "S 3.92 2.25 -1.75", "S 1.80 5.27 -1.42", "S -3.79 -0.07 1.57", "Sn -3.69 -2.15 0.02", "S -1.85 -3.08 1.53"]}, "notes_on_the_results": {"doubts": ["The finer k-mesh moved r²SCAN+rVV10's binding energy from 6.13 to 5.80 eV, so it probably depends on the cell's size too."]}, "run_times": ["relaxation with r²SCAN+rVV10 in our DFT code (3 atoms): 7 s on 8 vCPUs (AMD EPYC).", "starting structures, relaxed by the learned potential PET-MAD-S 1.6 (47 atoms): 28 s on 4 vCPUs (AMD EPYC).", "r²SCAN+rVV10 relaxations in our DFT code, with searches for lower electronic states, 51 runs (47 to 48 atoms): 24 to 652 s each on 16 vCPUs (AMD EPYC, Intel Xeon).", "a search for resting places and paths, by the learned potential PET-MAD-S 1.6 (48 atoms): 2,570 s on 8 vCPUs (AMD EPYC).", "r²SCAN+rVV10 climbing elastic band in our DFT code, with a search for lower electronic states at its top, 16 runs (48 atoms): 379 to 1,861 s each on 16 vCPUs (AMD EPYC, Intel Xeon).", "single points in our DFT code, with searches for lower electronic states, by r²SCAN+rVV10, rev-vdW-DF2, RPBE, 7 runs (1 to 48 atoms): 29 to 344 s each on 16 vCPUs (AMD EPYC, Intel Xeon).", "HSE06+rVV10 single point in our DFT code, started from r²SCAN+rVV10's, with searches for lower electronic states, 5 runs (1 to 48 atoms): 16 to 25 s each on one H200.", "HSE06+rVV10 single point in our DFT code, started from r²SCAN+rVV10's, with searches for lower electronic states (48 atoms): 32 s on one H100.", "single points in our DFT code, with searches for lower electronic states, by r²SCAN+rVV10 (47 atoms): 32 s on 16 vCPUs (AMD EPYC).", "r²SCAN+rVV10 relaxation of the solid metal in our DFT code (1 atoms): 9 s on 8 vCPUs (AMD EPYC)."]}